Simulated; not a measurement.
{"material": "amorphous In₁₀S₇₁Se₁₉", "family": "infrared chalcogenide glasses", "design": {"base": "S", "second": "Se", "second_percent": 19, "third": "In", "third_percent": 10, "fourth": null, "fourth_percent": 0}, "nominal_atomic_percent": {"In": 10.0, "S": 71.0, "Se": 19.0}, "method": "One cell of this glass. A learned potential (a NEP) made a melt of about 100 atoms at 1400 K. The DFT code then cooled it on r²SCAN+rVV10's own forces, from 1200 to 300 K at 14 K/ps under 0.3 GPa, at Γ, with large-core PAW datasets, a cutoff of 300 eV, a smearing of 0.15 eV, steps of 7 fs and a loose convergence of the electrons. It then relaxed the atoms and the volume at 0 K, with its usual datasets. One cell's values scatter about the glass's. The load was chosen to bring six trial glasses near their measured densities when a learned potential cooled them. So fast a quench leaves more disorder than a real glass has, and the composition may really crystallise or unmix. The DFT code calculated the cells in r²SCAN+rVV10 at Γ, without spin. A cell counts as relaxed if no force is over 0.15 eV/Å. A learned potential proposes how the ions follow a strain or a field, and directions in which it slides are pinned. That can leave one cell's modulus a fifth too high. The moduli are Voigt's averages, an upper bound. Neighbours are counted within 0.4 Å of the sum of their covalent radii but not across four-membered rings, and their means are over the atoms. The mean bond length averages each kind of bond's median. The formation energy is from the elements' crystals, in the same build and at the same cutoff but on their own k-meshes, with no correction. The electrons' responses are plain r²SCAN's. ε∞ and the Born charges are by perturbation theory, on a shifted 2×2×2 mesh. The spectrum is the DFT code's, of independent electrons on a 2×2×2 mesh, with the empty bands raised by HSE06's shift. Tauc's line is fitted where α is 100,000 to 400,000 per cm. The index is at 1550 nm, from that spectrum alone. The index leaves out the defects' absorption, below the Tauc gap or under 0.25 eV in r²SCAN. From that cut up to the foot of the range of Tauc's fit, or to 0.2 eV above the cut if that is higher, ε₂ is capped by a curve of Tauc's form, (1 − cut/E)², which is scaled to meet the spectrum there, so that ε₂ falls to zero with no step. That shape is a choice. The cut, and the share of ε₂ that the cap keeps, are the whole glass's. A nearly gapless cell's index can be a fifth from the others'. The gap between a cell's HSE06 levels is left out where its gap at Γ in r²SCAN+rVV10 is under 0.25 eV, as such a cell may have a lower state with spin.", "check_against_measurements": "None of these values has been checked against measurements.", "atoms_in_the_cell": {"In": 10, "S": 71, "Se": 19}, "density_g_per_cm3": 2.984, "youngs_modulus_gpa": null, "mean_coordination": 2.38, "mean_bond_length_angstrom": 2.293, "formation_energy_ev_per_atom": -0.057, "refractive_index": 2.281, "tauc_gap_ev": 1.747, "bulk_modulus_gpa": null, "shear_modulus_gpa": null, "hse06_gap_between_levels_at_gamma_ev": null, "failures": ["It gave no response to a field. Its gap in r²SCAN is under 0.25 eV, at Γ or on a 2×2×2 mesh, which is too narrow for a response to a field."], "structure_relaxed_by_dft": {"cubic_cell_side_angstrom": 13.994, "positions_angstrom": {"In": [[0.895, 13.636, 12.236], [4.46, 13.672, 9.695], [0.563, 12.363, 2.692], [2.551, 2.961, 12.733], [4.603, 5.356, 0.819], [6.386, 2.099, 1.008], [1.908, 2.801, 2.448], [7.148, 12.925, 6.39], [3.549, 8.796, 0.064], [6.955, 3.303, 11.194]], "S": [[9.209, 11.63, 12.562], [2.88, 3.944, 4.407], [2.206, 4.611, 0.672], [5.966, 10.014, 12.088], [6.72, 4.8, 9.271], [3.319, 10.885, 3.211], [12.323, 2.445, 6.701], [13.65, 6.552, 12.818], [6.969, 1.323, 7.095], [10.069, 11.935, 10.69], [10.234, 5.398, 7.427], [11.446, 9.017, 12.47], [0.713, 0.619, 7.969], [13.456, 0.746, 6.362], [8.929, 1.82, 6.726], [7.985, 9.357, 5.24], [2.602, 6.501, 11.583], [0.484, 4.323, 8.485], [7.637, 0.853, 3.734], [6.965, 7.244, 2.526], [12.708, 7.795, 11.437], [5.012, 4.0, 8.38], [8.664, 13.504, 13.231], [8.591, 5.436, 6.153], [9.842, 6.17, 3.233], [6.763, 8.382, 8.191], [11.469, 6.897, 6.867], [7.345, 10.234, 8.701], [2.703, 4.648, 10.835], [9.175, 4.587, 4.381], [5.321, 3.354, 13.086], [9.928, 7.867, 13.268], [4.382, 6.889, 12.545], [12.886, 4.601, 9.698], [0.148, 9.979, 3.277], [2.419, 1.695, 7.452], [12.228, 9.685, 3.93], [9.309, 0.789, 2.585], [11.892, 6.119, 3.254], [11.684, 13.148, 10.771], [6.386, 8.442, 6.092], [9.578, 5.612, 10.917], [3.69, 7.501, 2.301], [12.351, 9.819, 8.557], [0.161, 7.781, 0.396], [13.433, 12.024, 11.089], [12.532, 13.659, 2.177], [13.732, 2.448, 3.486], [1.974, 11.559, 6.217], [6.821, 6.629, 0.625], [5.908, 4.08, 2.697], [6.127, 0.126, 2.502], [3.25, 1.418, 0.8], [5.38, 8.525, 2.905], [3.513, 12.305, 4.538], [1.195, 9.364, 13.63], [3.566, 13.394, 0.704], [8.714, 7.29, 11.705], [10.953, 9.417, 2.323], [0.206, 1.8, 13.416], [6.728, 13.855, 12.67], [10.103, 11.24, 1.934], [3.421, 11.947, 11.195], [12.401, 5.027, 1.592], [9.506, 12.533, 7.551], [12.645, 11.403, 7.054], [3.941, 0.332, 7.309], [1.976, 9.622, 6.068], [1.807, 12.405, 0.326], [4.207, 10.068, 11.013], [5.481, 10.365, 0.055]], "Se": [[2.556, 6.848, 8.087], [11.545, 12.389, 0.687], [10.633, 8.685, 8.07], [10.095, 0.579, 8.145], [12.254, 2.623, 12.656], [12.102, 2.9, 2.085], [10.873, 11.6, 5.901], [13.66, 4.159, 6.388], [9.199, 3.89, 12.303], [8.976, 2.477, 1.122], [12.269, 2.524, 10.328], [6.857, 0.674, 10.533], [3.295, 9.009, 7.853], [4.891, 3.146, 4.447], [2.493, 1.119, 10.818], [2.074, 0.007, 4.078], [4.246, 5.483, 7.007], [7.354, 11.317, 4.38], [5.636, 11.599, 8.128]]}}, "notes_on_the_results": {"why_null": "Values of hse06_gap_between_levels_at_gamma_ev that aren't known to be sound are left out. Values of youngs_modulus_gpa, bulk_modulus_gpa and shear_modulus_gpa that aren't known to be sound are left out."}, "run_times": ["melt and quench on a learned NEP in LAMMPS, and an anneal on PET-MAD-S 1.6, of which only 4 hot melts are used here, 6 runs (100 atoms): 745 to 1,237 s each on 4 vCPUs (AMD EPYC, Intel Xeon).", "r²SCAN+rVV10 dynamics in the DFT code, for one of a quench's four stages, 16 runs (100 atoms): 273 to 501 s each on one H100.", "r²SCAN+rVV10 relaxation, 4 runs (100 atoms): 198 to 485 s each on 8 vCPUs (Intel Xeon).", "r²SCAN optical spectrum and HSE06 levels in the DFT code, 4 runs (100 atoms): 103 to 165 s each on 16 vCPUs (Intel Xeon).", "r²SCAN+rVV10 elastic constants in the DFT code, with the ions' moves proposed by the learned potential PET-MAD-S 1.6, 4 runs (100 atoms): 182 to 238 s each on 16 vCPUs (AMD EPYC).", "r²SCAN response to a field in the DFT code, 3 runs (100 atoms): 15 to 17 s each on one H100.", "r²SCAN+rVV10 force constants in the DFT code, along moves proposed by the learned potential PET-MAD-S 1.6, 3 runs (100 atoms): 151 to 314 s each on 16 vCPUs (AMD EPYC, Intel Xeon)."]}